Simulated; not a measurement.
{"material": "amorphous SiO₂/largely crystalline HfO₂ with an oxide layer of 75% Tb and 25% Y", "family": "dipole layers between amorphous silica and largely crystalline hafnia", "design": {"dopant": "Tb", "codopant": "Y", "share": 25}, "added_cations_1e14_per_cm2": {"Tb": 5.44, "Y": 1.81}, "method": "Learned potentials made this structure. NEP89 quenched the two films, and PET-MAD relaxed them, and then, with every mass set to 25 u, melted the middle of the stack at 5000 K, held it at 3200 K for 4.5 ps, cooled it to 1400 K in 9 ps and then to 100 K, and relaxed it. r²SCAN in our DFT code at 500 eV (PAW, Γ point, dipole correction) then relaxed it for up to 12 steps, towards 0.12 eV/Å. Atoms tagged 0 stayed where the potentials put them, and those tagged 2 moved as one body. The undoped stacks' and crystalline oxides' values were calculated beforehand in our DFT code, with the same PAW files. A threshold shift is the vacuum step of a blank, which is the same stack with a layer of HfO₂, less this stack's. The learned potential is poor for open 4f shells, so it melted Y in place of Tb, and only the DFT relaxation tells the two apart. There Tb is trivalent, with its 4f electrons held in the core, so their levels are left out of the gap.", "check_against_measurements": "This method missed its check: for six elements, differences between mean shifts were 0.32 V off, where 0.25 was allowed and predicting no change gives 0.44. That supports a large change's direction, and not its size. The other quantities are unchecked. No measured shift was compared for Tb. Measured with Y alone, in other stacks: −0.14 V for 0.1 nm of its oxide, and −0.22 V for 0.7 nm (Zheng et al., IEEE Transactions on Electron Devices, 2022).", "limits": "There is no silicon channel, gate metal or fixed charge, and the layer was put at the interface by hand. The potentials have no explicit long-range electrostatics. PET-MAD's energies favour large dipoles more than r²SCAN's do, so it probably exaggerates differences between layers. The slab's free faces can set its gap. The melt's height is fixed by an assumed volume for each oxide, which the added thickness mostly repeats.", "note": "This is one small glass. Its step scatters from glass to glass by 0.6 to 1.2 V, depending on the layer, so only the mean of many is a prediction. A state's shares are as our DFT code divides it among the atoms, and another division would give other shares.", "caution": "Some of these results are doubtful; see the notes after them.", "zero_of_the_shifts": "The blank only adds HfO₂ to HfO₂, which should shift nothing, yet its vacuum step lies 0.26 ± 0.05 V from that of the stack with no layer, for an unknown cause. So the zero of these shifts is unsure by about that much, and those from the blank were mostly more negative than the measured ones.", "threshold_shift_of_all_cells_V": {"mean": -0.45, "standard_error": 0.07, "cells": 126, "mean_from_the_stack_with_no_layer": -0.193}, "r2SCAN": {"vacuum_step_hafnia_less_silica_eV": -1.288, "slab_gap_eV": 3.737, "highest_filled_state_shares": {"O": 0.96, "Si": 0.02, "Hf": 0.0, "Y": 0.0, "Tb": 0.02}, "lowest_empty_state_shares": {"O": 0.43, "Si": 0.0, "Hf": 0.56, "Y": 0.0, "Tb": 0.01}, "threshold_shift_V": -0.566, "largest_force_left_eV_per_angstrom": 0.081, "dopants": {"Tb": {"effective_coordination_number": 5.42, "oxygen_bond_angstrom": 2.313, "share_of_its_oxygens_on_Si": 0.45, "share_of_its_oxygens_on_Hf": 0.52}, "Y": {"effective_coordination_number": 5.19, "oxygen_bond_angstrom": 2.338, "share_of_its_oxygens_on_Si": 0.64, "share_of_its_oxygens_on_Hf": 0.18}}, "Si_O_Si_bridges": 44, "oxygens_on_one_Si": 10, "O_O_bonds": 0}, "structure_from_the_learned_potentials": {"cell_angstrom": [10.5, 10.5, 29.0], "elements": "O O O O O O O O O O Si O O Si O Si O Si Si Si O O Si O Si Si O O O O O O O O O Si Si Si Si O O O O Si Si Si Si O O O O O O Si O Si Si Si O Si Si O O O Si O O O O O O O Hf O O Hf O O O Hf Hf O Hf O Hf Hf Hf Hf O Hf O O Hf O O O Hf Hf Hf O O O O O O O O O O O O Hf Hf O Hf Hf O O O Hf O O Hf O O O O O Hf O O O O O O Hf O O Hf O O O O Hf O Y Tb Tb Tb Tb O O O Tb O O O O O Y O O O Tb", "tags": "00000010100110011001011100111000000101111111001101010010101110101011111111121122221111221121212211222221111222121122121111112121212212212211222211111111111111111111", "positions_angstrom": [[5.554, 1.892, 6.114], [6.562, 4.452, 5.606], [10.26, 9.547, 7.551], [0.335, 1.472, 8.67], [4.855, 10.169, 7.478], [3.696, 0.195, 5.138], [1.589, 2.73, 11.903], [0.95, 10.071, 5.224], [3.614, 6.28, 14.23], [6.982, 8.707, 7.579], [5.445, 3.518, 6.408], [5.19, 5.252, 12.601], [2.924, 9.698, 16.792], [2.313, 3.588, 6.042], [0.058, 5.784, 7.817], [3.696, 7.285, 9.657], [0.16, 5.268, 12.93], [0.138, 5.9, 6.202], [1.889, 1.726, 8.274], [3.625, 5.051, 13.132], [4.656, 7.613, 8.384], [0.401, 7.253, 10.032], [10.487, 4.702, 14.537], [8.064, 3.816, 9.518], [2.177, 0.62, 5.598], [10.296, 10.442, 8.88], [7.722, 1.817, 11.218], [2.193, 0.305, 12.062], [9.817, 3.285, 11.65], [8.821, 9.131, 5.521], [3.919, 3.954, 5.95], [5.776, 3.847, 7.998], [0.394, 7.495, 5.853], [2.238, 0.575, 7.206], [6.264, 9.827, 5.338], [5.928, 8.534, 11.358], [7.304, 8.705, 5.966], [2.683, 1.646, 11.3], [0.965, 5.963, 9.203], [2.468, 5.004, 12.045], [8.76, 0.031, 9.484], [6.113, 5.507, 9.934], [3.761, 3.617, 14.007], [4.376, 2.122, 13.545], [7.601, 5.665, 6.048], [6.919, 4.729, 8.802], [8.341, 0.282, 11.053], [5.071, 9.117, 12.638], [7.612, 5.646, 7.67], [2.758, 8.493, 10.211], [9.173, 5.46, 5.602], [7.293, 9.683, 11.756], [2.057, 3.175, 7.589], [10.387, 9.056, 6.009], [0.703, 9.814, 10.014], [5.102, 0.3, 5.994], [6.351, 5.661, 11.516], [5.566, 8.991, 8.344], [2.608, 6.177, 9.093], [1.222, 8.488, 10.724], [8.304, 3.348, 11.077], [7.103, 7.134, 5.511], [5.877, 1.873, 14.076], [1.957, 2.213, 5.175], [0.852, 4.258, 11.72], [1.336, 4.87, 5.692], [5.815, 9.317, 9.898], [6.885, 7.174, 11.941], [4.154, 2.024, 11.93], [0.721, 4.692, 10.155], [2.741, 1.658, 9.676], [4.716, 7.24, 10.941], [2.713, 1.184, 16.239], [1.168, 8.334, 12.355], [2.671, 7.044, 17.719], [1.312, 7.229, 22.33], [9.262, 5.697, 15.028], [8.487, 2.654, 16.564], [8.312, 5.863, 23.806], [10.063, 4.564, 23.435], [4.815, 1.98, 22.333], [4.815, 5.86, 23.802], [8.7, 3.249, 18.472], [8.483, 1.916, 20.146], [1.206, 8.578, 17.256], [9.923, 6.101, 19.611], [6.561, 9.813, 23.432], [6.565, 4.567, 23.433], [1.45, 9.679, 19.415], [1.666, 3.068, 18.67], [6.561, 8.34, 22.04], [1.319, 1.682, 20.246], [1.312, 1.978, 22.334], [1.271, 6.885, 20.211], [1.311, 8.669, 23.855], [8.31, 0.611, 23.809], [6.657, 8.277, 19.586], [10.219, 0.334, 19.566], [10.06, 9.814, 23.433], [3.063, 3.09, 22.048], [10.063, 3.09, 22.047], [8.309, 8.67, 23.852], [4.816, 3.42, 23.859], [5.145, 9.937, 19.063], [6.717, 2.604, 18.416], [8.279, 7.218, 20.185], [0.05, 4.205, 19.254], [4.809, 0.611, 23.805], [10.063, 8.34, 22.043], [3.062, 8.341, 22.043], [2.819, 1.398, 18.315], [8.312, 7.228, 22.328], [3.079, 6.378, 19.578], [10.314, 1.851, 18.168], [4.812, 7.228, 22.328], [3.064, 4.564, 23.435], [4.71, 1.662, 20.291], [1.313, 5.859, 23.803], [5.628, 5.025, 15.884], [6.552, 1.079, 19.706], [8.921, 0.455, 14.444], [0.837, 0.778, 15.533], [3.196, 0.236, 19.79], [4.827, 7.296, 20.132], [8.313, 3.421, 23.859], [3.026, 4.56, 18.861], [10.06, 5.811, 21.847], [10.278, 7.183, 17.972], [8.313, 1.978, 22.334], [8.427, 5.236, 18.283], [1.312, 3.418, 23.862], [3.055, 0.562, 21.848], [7.818, 9.95, 19.579], [3.062, 5.813, 21.848], [10.058, 0.562, 21.849], [9.421, 0.822, 16.29], [4.812, 8.668, 23.856], [6.56, 0.562, 21.848], [5.407, 9.777, 16.885], [2.228, 3.144, 16.714], [1.309, 0.61, 23.807], [6.564, 5.812, 21.845], [6.565, 3.091, 22.045], [3.061, 9.816, 23.433], [7.489, 4.534, 11.902], [5.849, 6.734, 14.497], [6.292, 2.791, 16.151], [6.988, 10.046, 14.072], [3.074, 9.306, 13.367], [3.104, 5.188, 16.267], [10.289, 3.139, 14.475], [10.008, 9.882, 17.681], [0.55, 8.248, 15.436], [0.16, 1.392, 13.26], [7.872, 7.945, 14.659], [3.399, 0.992, 14.274], [9.637, 0.121, 11.952], [6.63, 8.007, 17.653], [5.181, 8.798, 15.193], [9.973, 7.509, 13.737], [4.79, 1.201, 16.588], [1.268, 5.27, 15.319], [7.174, 0.09, 16.395], [8.496, 6.89, 16.73]]}, "structure_after_r2SCAN": {"cell_angstrom": [10.5, 10.5, 29.0], "elements": "O O O O O O O O O O Si O O Si O Si O Si Si Si O O Si O Si Si O O O O O O O O O Si Si Si Si O O O O Si Si Si Si O O O O O O Si O Si Si Si O Si Si O O O Si O O O O O O O Hf O O Hf O O O Hf Hf O Hf O Hf Hf Hf Hf O Hf O O Hf O O O Hf Hf Hf O O O O O O O O O O O O Hf Hf O Hf Hf O O O Hf O O Hf O O O O O Hf O O O O O O Hf O O Hf O O O O Hf O Y Tb Tb Tb Tb O O O Tb O O O O O Y O O O Tb", "tags": "00000010100110011001011100111000000101111111001101010010101110101011111111121122221111221121212211222221111222121122121111112121212212212211222211111111111111111111", "positions_angstrom": [[5.554, 1.892, 6.114], [6.562, 4.452, 5.606], [10.26, 9.547, 7.551], [0.335, 1.472, 8.67], [4.855, 10.169, 7.478], [3.696, 0.195, 5.138], [1.534, 2.857, 11.856], [0.95, 10.071, 5.224], [3.419, 6.685, 13.963], [6.982, 8.707, 7.579], [5.445, 3.518, 6.408], [5.107, 5.356, 12.588], [2.594, 10.189, 16.64], [2.313, 3.588, 6.042], [0.058, 5.784, 7.817], [3.683, 7.293, 9.637], [0.03, 5.476, 12.649], [0.138, 5.9, 6.202], [1.889, 1.726, 8.274], [3.505, 5.339, 13.02], [4.656, 7.613, 8.384], [0.422, 7.276, 10.014], [10.258, 5.16, 14.277], [7.994, 3.74, 9.535], [2.177, 0.62, 5.598], [10.296, 10.442, 8.88], [7.808, 1.734, 11.348], [2.206, 0.405, 11.962], [9.77, 3.325, 11.607], [8.821, 9.131, 5.521], [3.919, 3.954, 5.95], [5.776, 3.847, 7.998], [0.394, 7.495, 5.853], [2.238, 0.575, 7.206], [6.264, 9.827, 5.338], [5.902, 8.516, 11.325], [7.304, 8.705, 5.966], [2.631, 1.777, 11.252], [0.967, 5.984, 9.174], [2.393, 5.172, 11.901], [8.8, 0.016, 9.567], [6.161, 5.539, 9.943], [3.554, 3.946, 13.974], [4.137, 2.457, 13.476], [7.601, 5.665, 6.048], [6.919, 4.729, 8.802], [8.384, 0.183, 11.135], [5.031, 9.097, 12.597], [7.612, 5.646, 7.67], [2.768, 8.512, 10.193], [9.173, 5.46, 5.602], [7.249, 9.651, 11.741], [2.057, 3.175, 7.589], [10.387, 9.056, 6.009], [0.711, 9.84, 10.016], [5.102, 0.3, 5.994], [6.326, 5.646, 11.542], [5.566, 8.991, 8.344], [2.606, 6.191, 9.062], [1.239, 8.509, 10.712], [8.244, 3.317, 11.096], [7.103, 7.134, 5.511], [5.634, 2.202, 13.994], [1.957, 2.213, 5.175], [0.804, 4.388, 11.631], [1.336, 4.87, 5.692], [5.807, 9.331, 9.888], [6.863, 7.172, 11.955], [4.064, 2.295, 11.862], [0.679, 4.677, 10.043], [2.755, 1.718, 9.643], [4.712, 7.247, 10.908], [2.378, 1.672, 16.068], [1.156, 8.417, 12.335], [2.322, 7.595, 17.51], [0.953, 7.758, 22.097], [8.99, 6.196, 14.621], [8.116, 3.223, 16.346], [7.952, 6.393, 23.573], [9.703, 5.093, 23.202], [4.455, 2.509, 22.1], [4.455, 6.39, 23.569], [8.343, 3.82, 18.237], [8.133, 2.443, 19.923], [0.812, 9.189, 17.099], [9.584, 6.62, 19.401], [6.201, 10.342, 23.199], [6.205, 5.097, 23.2], [1.08, 10.218, 19.174], [1.3, 3.591, 18.447], [6.201, 8.87, 21.807], [0.947, 2.216, 20.026], [0.952, 2.508, 22.101], [0.934, 7.408, 20.012], [0.951, 9.198, 23.622], [7.95, 1.14, 23.576], [6.316, 8.764, 19.343], [9.833, 0.898, 19.368], [9.7, 10.344, 23.2], [2.704, 3.619, 21.816], [9.703, 3.62, 21.814], [7.95, 9.199, 23.619], [4.456, 3.95, 23.626], [4.785, 10.443, 18.855], [6.374, 3.164, 18.222], [7.931, 7.727, 19.964], [-0.3, 4.722, 19.054], [4.449, 1.14, 23.572], [9.703, 8.869, 21.81], [2.702, 8.871, 21.81], [2.443, 1.913, 18.119], [7.952, 7.758, 22.095], [2.722, 6.914, 19.344], [9.933, 2.394, 17.94], [4.452, 7.758, 22.095], [2.704, 5.093, 23.202], [4.347, 2.178, 20.054], [0.953, 6.389, 23.57], [5.246, 5.535, 15.747], [6.194, 1.608, 19.482], [8.575, 1.079, 14.25], [0.496, 1.151, 15.451], [2.852, 0.735, 19.563], [4.473, 7.831, 19.901], [7.953, 3.95, 23.626], [2.645, 5.096, 18.632], [9.7, 6.341, 21.614], [10.039, 7.744, 17.849], [7.953, 2.507, 22.102], [8.156, 5.804, 17.999], [0.952, 3.947, 23.629], [2.695, 1.092, 21.615], [7.437, 10.475, 19.386], [2.703, 6.342, 21.616], [9.698, 1.091, 21.616], [9.0, 1.363, 16.127], [4.452, 9.198, 23.623], [6.2, 1.092, 21.616], [5.099, 10.282, 16.714], [1.883, 3.647, 16.508], [0.95, 1.139, 23.574], [6.204, 6.342, 21.612], [6.205, 3.62, 21.812], [2.701, 10.345, 23.2], [7.38, 4.449, 11.933], [5.618, 7.22, 14.36], [5.91, 3.363, 15.979], [6.694, 10.538, 13.902], [2.999, 9.437, 13.339], [2.791, 5.702, 16.128], [10.142, 3.57, 14.382], [9.58, 10.416, 17.538], [-0.117, 8.727, 15.369], [-0.027, 1.689, 13.226], [7.534, 8.484, 14.512], [3.109, 1.368, 14.16], [9.59, -0.157, 12.165], [6.339, 8.534, 17.418], [4.776, 9.295, 15.042], [9.607, 8.149, 13.43], [4.462, 1.697, 16.463], [0.977, 5.832, 15.098], [6.892, 0.58, 16.224], [8.402, 7.506, 16.408]]}, "notes_on_the_results": {"known_limit": "Where our DFT code holds a lanthanide's 4f shell in the core, it uses pslibrary's PAW files with an added f projector. That projector was set by agreement with VASP, so a repeat in VASP isn't wholly independent. "}, "run_times": ["melt and quench of 2 cells with the learned potential PET-MAD, 64 runs (164 atoms): 2,499 to 4,549 s each on 4 vCPUs (AMD EPYC, Intel Xeon).", "r²SCAN relaxation in our DFT code, 127 runs (164 atoms): 147 to 1,082 s each on 16 vCPUs (AMD EPYC, Intel Xeon).", "HSE06 single point in our DFT code, 4 runs (164 atoms): 562 to 1,181 s each on 16 vCPUs (AMD EPYC, Intel Xeon)."]}